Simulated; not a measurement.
{"kind": "the pinning of a ferroelectric domain wall by a point defect", "material": "PbTiO₃", "phase": "the tetragonal perovskite (P4mm), whose non-polar parent is cubic", "condition": "a bulk crystal with a and b held at SrTiO₃'s measured lattice constant (doi:10.1007/s002690000103) and c relaxed, as in an epitaxial film", "wall": "180° wall on (110)", "defect": "a proton bound to O, with a charge of +1", "site": "at (0.5, 0.5, 0) of the non-polar parent's cell", "method": "Plane-wave PAW DFT at 0 K, with no applied field and no zero-point energy, in our DFT code, whose builds are named with the runs below. The main method is r²SCAN+rVV10, on whose forces the structures were relaxed. The periodic cell has 220 sites and two walls, and is 30 Å long. Its vectors are held at the clean cell's, midway through a step. The defect repeats every 9.9 Å along the wall, one to 91 Å², and every energy is for that area. A uniform background balances its charge, with no correction. Its images make a charged sheet, whose field can attract a wall that is more polarisable than a domain. One wall was put at 4 places, 2.8 Å apart. At each, the defect began on its own site, wherever the switching had carried that, and its diffusion wasn't searched. Deep in a domain the defect lies 9.7 Å or more from either wall. Each time DFT relaxed it, the learned potential PET-MAD then relaxed 11 shaken copies, and DFT tried the lowest other forms that it found, and those from the wall's other places, if any. A wall's stated distance leaves out any slide or lean of under a fifth of a step. At its lowest place, the host's moves and any empty site count from a clean cell whose wall lies only about there, which can shift them by 0.1 Å or more. A climbing elastic band joins each place to the next. It began on the clean wall's path, and on another too where PET-MAD found a lower one from other orders of the moving rows. The values in r²SCAN, PBEsol, LDA and HSE06 are single points on the main method's structures, which tend to agree better than separate relaxations would. In one test such points' barriers in the LDA and HSE06 changed by 15 mJ/m² with the cell's length, or about a fifth of a typical 180° wall's. Our DFT code's energies are on a shifted 2×2×1 k-mesh, at a cutoff of 540 eV (510 in HSE06). Its search for lower electronic states was on for each of those points, which were closed shells, without spin.", "numerical_checks": "For 55 cases in AlN, GaN and ZnO, a cell of 1.5 or 2 times the area, with longer columns, changed 54 bindings by 0.012 eV on average (7% of their mean size, and 0.15 eV at most, though some under 0.04 eV rose by half or more), and one by 0.22 eV, or 46% (GaN's N vacancy with a charge of +3, which took another form in the wider cell). But the barrier through the defect, less the clean wall's, fell in 46 of the 47 that have one, on average by about 100% of its mean size, and in nine enough to change its sign. For three defects in PbTiO₃, at 2.25 times the area, those two changes were 27% and 87%. For six at HfO₂'s Pbca wall, at twice the area, they were 7% and 104%, and for a charged vacancy the second changed sign. At another of HfO₂'s (010) walls three bindings fell by 8 to 38%, most for a charged vacancy that had held the wall partway through a step. So barriers, and such bindings, hold only for the cell that is named. Other walls of fluorites, and the niobates, hadn't been compared so. In 16 cases VASP's bindings on the same structures differed by 4% on average. Three times as many shaken copies changed none of 15 defects in AlN, HfO₂ and PbTiO₃ by over 1 meV, but shakes can miss a lower form altogether. Only fluorites can have had such starts, and the method says if they did. ", "series": ["The 180° wall on (110), in PbTiO₃, a bulk crystal with a and b held at SrTiO₃'s measured lattice constant (doi:10.1007/s002690000103) and c relaxed, as in an epitaxial film, with a defect at (0.5, 0.5, 0) of the non-polar parent's cell, in a supercell of 220 sites, changing the defect"], "lab_check": "No measured barrier or binding energy was found, nor any directly measured wall energy, so those are unchecked. The check on walls' widths was missed. In the main method PbTiO₃'s 90° wall has a width 2ξ of 3.5 Å, against 10 to 15 Å imaged at room temperature (65 to 77% less), and its energy of 70 mJ/m² is 40% above an estimate from those images (both as quoted in arXiv:cond-mat/0109257). Its 180° wall on SrTiO₃'s lattice goes from −90% to +90% in 1.4 cells, against 2 to 3 (arXiv:2209.01912). BaTiO₃'s 90° wall couldn't be compared, since its unstrained tetragonal phase is unstable at 0 K. PbTiO₃'s c/a is 1.086 in the main method and 1.167 in plain r²SCAN, against 1.064 at room temperature (2 and 10% more; doi:10.1107/S2052520616005114). Fe paired with an oxygen vacancy pins walls more than Nb does, as the hardening of PZT suggests (PMC5458888).", "frame": "The wall lies in the xy plane, with the domain A above it and B below, and a step moves it upwards, so that B grows. From the non-polar parent, A's cations are shifted against its anions towards +x, and B's towards −x, and at a 90° wall both towards +z as well. A row is a line of atoms along x.", "meanings": "The binding energy is how far the lowest of the wall's places lies below the defect deep in the domain that it prefers. It's about zero or negative for a defect that repels the wall. The highest climb is the largest rise from any place to a later one as the wall passes, where steps beyond those calculated are taken to have the clean barrier.", "binding_energy_eV": {"r²SCAN+rVV10": 0.176, "r²SCAN": 0.178, "PBEsol": 0.158, "LDA": 0.171, "HSE06": 0.182}, "energy_deep_in_B_less_that_deep_in_A_eV": {"r²SCAN+rVV10": -0.001, "r²SCAN": -0.001, "PBEsol": -0.001, "LDA": 0.0, "HSE06": 0.0}, "clean_wall's_barrier_eV": {"r²SCAN+rVV10": 0.339, "r²SCAN": 0.353, "PBEsol": 0.33, "LDA": 0.373, "HSE06": 0.432}, "barrier_of_the_step_through_the_defect_upwards_and_downwards_eV": {"r²SCAN+rVV10": [0.047, 0.045], "r²SCAN": [0.052, 0.05], "PBEsol": [0.047, 0.045], "LDA": [0.069, 0.065], "HSE06": [0.082, 0.08]}, "highest_climb_to_pass_the_defect_upwards_and_downwards_eV": {"r²SCAN+rVV10": [0.515, 0.516], "r²SCAN": [0.531, 0.532], "PBEsol": [0.488, 0.488], "LDA": [0.544, 0.544], "HSE06": [0.615, 0.615]}, "agreement": "The methods agree on the sign of the defect's binding energy to the wall, and span 13% of the largest value. The methods agree on the sign of the barrier of the step through the defect, as the mean of its two directions, less the clean wall's, and span 19% of the largest value. The methods agree on the sign of the highest climb to pass the defect, in the harder direction, less the clean wall's barrier, and span 13% of the largest value.", "as_the_wall_passes": {"states": ["defect deep in A", "wall 4.1 Å below the proton's anion", "top of band 1", "wall 1.4 Å below the proton's anion", "top of band 2", "wall 1.4 Å above the proton's anion", "top of band 3", "wall 4.1 Å above the proton's anion", "defect deep in B"], "energies_eV": {"r²SCAN+rVV10": [0.0, -0.015, 0.226, -0.177, -0.13, -0.174, 0.216, -0.008, -0.001], "r²SCAN": [0.0, -0.015, 0.237, -0.178, -0.126, -0.176, 0.226, -0.008, -0.001], "PBEsol": [0.0, -0.012, 0.227, -0.159, -0.112, -0.156, 0.217, -0.005, -0.001], "LDA": [0.0, -0.017, 0.256, -0.171, -0.102, -0.167, 0.244, -0.011, 0.0], "HSE06": [0.0, -0.012, 0.299, -0.182, -0.101, -0.18, 0.28, -0.003, 0.0]}}, "in_r²SCAN+rVV10": {"clean_wall_energy_mJ_per_m2": 163, "single_domain": {"lattice_Å": {"a": 3.905, "c": 4.133}, "tensile_stress_GPa": {"a": 1.4, "c": 0.0}, "change_of_polarisation_as_the_wall_passes_by_Berry_phases_µC_per_cm2": 180.6}, "deep_in_A": {"a proton bound to O": {"distances_to_the_nearest_counter_ions_Å": [0.97, 2.15], "Bader_charge": 0.54}, "furthest_move_of_a_host_atom": "Ti, by 0.30 Å"}, "deep_in_B": {"a proton bound to O": {"distances_to_the_nearest_counter_ions_Å": [0.97, 2.16], "Bader_charge": 0.54}, "furthest_move_of_a_host_atom": "Ti, by 0.30 Å"}, "at_the_lowest_of_the_wall's_places": {"a proton bound to O": {"distances_to_the_nearest_counter_ions_Å": [0.97, 2.13], "Bader_charge": 0.54}, "furthest_move_of_a_host_atom": "Ti, by 0.32 Å"}}, "from_the_last_filled_level_to_the_first_empty_one_on_the_k-mesh_deep_in_A_deep_in_B_and_at_the_lowest_place_eV": {"r²SCAN+rVV10": [2.2, 2.19, 2.2], "HSE06": [3.07, 3.06, 3.07], "with_the_walls_and_no_defect": {"r²SCAN+rVV10": 2.2, "HSE06": 3.07}}, "structure_in_r²SCAN+rVV10": {"about": "The atoms within 3.9 Å of the defect at the lowest of the wall's places, in Å from it.", "atoms": ["H 0.000 0.000 0.000", "O -0.141 -0.690 -0.663", "O 1.886 0.690 0.706", "O -2.201 0.690 0.716", "Ti -2.231 -0.616 -0.710", "Ti 2.265 -0.618 -0.663", "Pb 0.317 -0.709 2.327", "Pb 0.166 2.404 -0.695", "O 1.929 -2.066 0.730", "O -0.126 2.091 2.103", "O -2.123 0.670 -2.064", "O 2.127 0.672 -2.071", "O -2.265 -2.078 0.732", "Pb 0.216 -3.298 -0.564", "Pb -0.315 -0.558 -3.444", "Ti -1.899 2.095 2.099", "O 2.037 -2.079 -1.988", "O -2.058 -2.063 -1.997", "Ti 2.179 2.089 2.080"]}, "run_times": ["r²SCAN+rVV10 relaxation of the unit cell in our DFT code, with starts or steps proposed by the learned potential PET-MAD, and its Berry phases, 2 runs (5 atoms): 31 to 37 s each on 8 vCPUs (AMD EPYC).", "r²SCAN+rVV10 relaxations and elastic bands of a clean wall in our DFT code, with starts or steps proposed by the learned potential PET-MAD (55 atoms): 868 s on 8 vCPUs (AMD EPYC).", "r²SCAN+rVV10 single points in our DFT code, with a search for lower electronic states (55 atoms): 294 s on 8 vCPUs (AMD EPYC).", "r²SCAN+rVV10 relaxations and elastic bands of the clean wall in the defect's cell, in our DFT code, with starts or steps proposed by the learned potential PET-MAD (220 atoms): 3,392 s on 32 vCPUs (AMD EPYC).", "r²SCAN+rVV10 relaxations of the defect with the wall at one place, in our DFT code, with starts or steps proposed by the learned potential PET-MAD, 6 runs (221 atoms): 1,500 to 4,153 s each on 16 vCPUs (Intel Xeon).", "r²SCAN+rVV10 relaxations in our DFT code, where the defect's forms at the wall's places differed, from each other's (221 atoms): 4,921 s on 16 vCPUs (Intel Xeon).", "r²SCAN+rVV10 elastic bands of one step of the wall, in our DFT code, with starts or steps proposed by the learned potential PET-MAD, 3 runs (221 atoms): 2,737 to 4,206 s each on 16 vCPUs (Intel Xeon).", "r²SCAN+rVV10 single points in our DFT code, with a search for lower electronic states, 2 runs (220 to 221 atoms): 1,422 to 3,529 s each on 16 vCPUs (AMD EPYC, Intel Xeon 6975P-C).", "r²SCAN single points in our DFT code, with a search for lower electronic states, 2 runs (220 to 221 atoms): 1,120 to 2,813 s each on 16 vCPUs (AMD EPYC, Intel Xeon).", "PBEsol single points in our DFT code, with a search for lower electronic states, 2 runs (220 to 221 atoms): 250 to 1,154 s each on 16 vCPUs (AMD EPYC, Intel Xeon).", "LDA single points in our DFT code, with a search for lower electronic states, 2 runs (220 to 221 atoms): 229 to 981 s each on 16 vCPUs (AMD EPYC, Intel Xeon).", "HSE06 single points in our DFT code, with a search for lower electronic states (220 atoms): 3,948 s on 32 vCPUs (AMD EPYC).", "HSE06 single points in our DFT code, with a search for lower electronic states (221 atoms): 275 s on one H100."]}